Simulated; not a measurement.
{"material": "amorphous SiO₂/largely crystalline HfO₂ with an oxide layer of 75% Ta and 25% Ga", "family": "dipole layers between amorphous silica and largely crystalline hafnia", "design": {"dopant": "Ga", "codopant": "Ta", "share": 75}, "added_cations_1e14_per_cm2": {"Ga": 1.81, "Ta": 5.44}, "method": "Learned potentials made this structure. NEP89 quenched the two films, and PET-MAD relaxed them, and then, with every mass set to 25 u, melted the middle of the stack at 5000 K, held it at 3200 K for 4.5 ps, cooled it to 1400 K in 9 ps and then to 100 K, and relaxed it. r²SCAN at 500 eV (PAW, Γ point, dipole correction) then relaxed it for up to 12 steps, towards 0.12 eV/Å. Atoms tagged 0 stayed where the potentials put them, and those tagged 2 moved as one body. The undoped stacks' and crystalline oxides' values were calculated beforehand in the DFT code, with the same PAW files. A threshold shift is the vacuum step of a blank, which is the same stack with a layer of HfO₂, less this stack's.", "check_against_measurements": "This method missed its check: for six elements, differences between mean shifts were 0.32 V off, where 0.25 was allowed and predicting no change gives 0.44. That supports a large change's direction, and not its size. The other quantities are unchecked. No measured shift was compared for Ga.", "limits": "There is no silicon channel, gate metal or fixed charge, and the layer was put at the interface by hand. The potentials have no explicit long-range electrostatics. PET-MAD's energies favour large dipoles more than r²SCAN's do, so it probably exaggerates differences between layers. The slab's free faces can set its gap. The melt's height is fixed by an assumed volume for each oxide, which the added thickness mostly repeats.", "note": "This is one small glass. Its step scatters from glass to glass by 0.6 to 1.2 V, depending on the layer, so only the mean of many is a prediction. A state's shares are as the DFT code divides it among the atoms, and another division would give other shares.", "zero_of_the_shifts": "The blank only adds HfO₂ to HfO₂, which should shift nothing, yet its vacuum step lies 0.26 ± 0.05 V from that of the stack with no layer, for an unknown cause. So the zero of these shifts is unsure by about that much, and those from the blank were mostly more negative than the measured ones. This layer's mean shift is negative from the blank and positive from the stack with no layer, so the calculation doesn't show which way it moves a threshold.", "threshold_shift_of_all_cells_V": {"mean": -0.124, "standard_error": 0.075, "cells": 127, "mean_from_the_stack_with_no_layer": 0.145}, "r2SCAN": {"vacuum_step_hafnia_less_silica_eV": -0.814, "slab_gap_eV": 4.134, "highest_filled_state_shares": {"O": 0.95, "Si": 0.0, "Hf": 0.05, "Ta": 0.0, "Ga": 0.0}, "lowest_empty_state_shares": {"O": 0.44, "Si": 0.04, "Hf": 0.1, "Ta": 0.34, "Ga": 0.08}, "threshold_shift_V": -0.568, "largest_force_left_eV_per_angstrom": 0.756, "dopants": {"Ga": {"effective_coordination_number": 3.76, "oxygen_bond_angstrom": 1.861, "share_of_its_oxygens_on_Si": 0.25, "share_of_its_oxygens_on_Hf": 0.38}, "Ta": {"effective_coordination_number": 4.64, "oxygen_bond_angstrom": 1.924, "share_of_its_oxygens_on_Si": 0.28, "share_of_its_oxygens_on_Hf": 0.59}}, "Si_O_Si_bridges": 42, "oxygens_on_one_Si": 12, "O_O_bonds": 0}, "structure_from_the_learned_potentials": {"cell_angstrom": [10.5, 10.5, 30.0], "elements": "O O O O O O O O Si O Si O O O Si O Si O O Si O Si O O Si Si Si O O O Si O O O Si O Si O O O Si O O O O O O O O Si Si Si Si O Si O O O O Si O O Si O Si O Si O O O Si Si Hf O O Hf Hf O O O O Hf O O O O O Hf O Hf O O O O Hf O O Hf O Hf O Hf O O O O O O Hf O O O O Hf Hf Hf O Hf O O Hf O O O Hf O Hf O O O Hf Hf O O Hf O Hf O O O Hf O Hf O O O O O O O Ta Ta O Ta O O Ga O O O O O O Ta O O Ga Ta O Ta", "tags": "00101010110110110010100000011110010101010110100010100010111100111010101121212222121221211112112121121212221122221211212211212212212211211112121111111111111111111111111111", "positions_angstrom": [[5.346, 7.885, 5.788], [6.791, 5.822, 6.189], [7.221, 2.01, 10.488], [0.037, 2.566, 7.004], [6.485, 6.342, 12.252], [3.437, 4.273, 8.423], [10.06, 5.376, 14.406], [1.665, 0.792, 6.036], [3.635, 8.612, 11.626], [8.358, 4.644, 12.515], [1.586, 2.216, 6.798], [7.258, 4.927, 10.168], [10.448, 8.747, 11.397], [2.336, 8.826, 7.534], [8.31, 1.112, 9.668], [1.676, 3.242, 10.255], [7.77, 0.373, 6.637], [4.191, 5.452, 6.164], [6.339, 3.82, 17.104], [1.474, 7.513, 8.011], [5.738, 3.848, 12.039], [8.383, 5.905, 6.458], [7.542, 0.557, 8.232], [5.347, 9.317, 7.984], [9.937, 8.491, 6.248], [5.214, 8.133, 9.099], [2.143, 9.734, 6.173], [0.191, 3.715, 12.313], [5.312, 3.888, 14.626], [3.888, 8.396, 10.017], [9.053, 9.514, 11.728], [5.153, 6.782, 8.184], [8.458, 3.424, 8.323], [1.283, 1.454, 13.34], [2.932, 2.97, 9.238], [5.538, 10.391, 10.85], [5.375, 6.476, 6.586], [7.844, 8.538, 12.215], [8.534, 5.994, 8.083], [2.355, 7.637, 11.948], [9.028, 3.075, 6.825], [5.029, 8.288, 12.385], [9.905, 4.61, 10.018], [8.937, 9.77, 6.338], [0.083, 6.288, 11.966], [9.098, 7.178, 5.711], [3.725, 9.862, 5.732], [1.899, 6.135, 7.231], [8.61, 10.189, 10.334], [8.52, 4.809, 9.194], [6.454, 7.87, 11.734], [2.922, 4.879, 6.992], [5.168, 9.394, 6.356], [10.449, 7.977, 7.702], [6.653, 7.401, 15.652], [0.84, 8.941, 5.469], [6.452, 7.905, 10.106], [9.758, 1.964, 10.101], [9.226, 0.138, 12.872], [0.104, 3.263, 10.611], [6.382, 10.398, 5.923], [2.355, 1.893, 8.184], [0.926, 7.47, 11.197], [4.169, 2.335, 10.014], [6.953, 4.919, 11.759], [8.192, 1.866, 6.128], [4.654, 3.421, 13.282], [2.261, 3.598, 6.2], [1.331, 7.208, 9.624], [8.988, 4.465, 5.974], [9.864, 5.13, 12.819], [9.18, 5.724, 15.793], [4.05, 2.436, 24.106], [8.694, 2.038, 15.367], [2.761, 4.19, 24.476], [2.906, 9.38, 20.357], [1.385, 4.188, 23.006], [0.263, 9.439, 22.71], [8.042, 5.932, 22.515], [8.037, 9.433, 22.515], [4.72, 1.799, 12.931], [4.047, 9.436, 24.107], [9.455, 7.536, 19.964], [5.516, 5.937, 22.708], [5.201, 7.686, 24.527], [6.876, 4.068, 20.935], [2.789, 9.437, 22.523], [5.733, 4.128, 19.206], [9.841, 6.802, 16.826], [2.664, 5.951, 20.399], [9.411, 4.104, 20.292], [8.007, 7.685, 24.468], [1.523, 0.601, 17.083], [5.231, 6.706, 15.469], [1.384, 7.689, 23.008], [6.948, 7.705, 20.84], [2.756, 0.687, 24.478], [0.452, 0.765, 18.97], [1.694, 4.19, 20.923], [4.053, 5.936, 24.104], [9.407, 2.04, 18.183], [6.636, 4.188, 23.001], [1.615, 0.854, 20.722], [10.447, 7.689, 24.531], [5.203, 4.187, 24.528], [2.759, 7.69, 24.479], [6.952, 8.932, 15.228], [6.708, 9.445, 18.939], [9.295, 9.436, 24.099], [2.792, 5.94, 22.522], [0.265, 2.439, 22.71], [5.511, 9.439, 22.711], [7.015, 2.418, 18.976], [9.297, 2.438, 24.1], [5.513, 0.726, 19.244], [10.077, 0.714, 14.5], [5.199, 0.688, 24.53], [2.935, 2.575, 20.354], [8.006, 0.689, 24.464], [10.446, 0.688, 24.528], [4.882, 4.917, 16.274], [6.962, 0.797, 17.051], [8.008, 4.19, 24.477], [6.886, 0.646, 20.846], [6.628, 0.688, 22.998], [8.039, 2.446, 22.516], [8.28, 9.363, 20.296], [0.268, 5.94, 22.715], [10.45, 4.186, 24.53], [1.696, 2.485, 18.665], [1.382, 0.688, 23.006], [9.297, 5.936, 24.102], [4.111, 4.422, 20.393], [9.241, 9.427, 18.321], [6.631, 7.688, 22.998], [3.153, 10.026, 12.282], [5.877, 7.409, 19.064], [1.777, 7.705, 21.023], [1.292, 6.279, 18.914], [2.791, 2.434, 22.524], [8.504, 5.82, 20.51], [5.513, 2.439, 22.71], [8.378, 2.417, 20.444], [4.14, 0.61, 20.672], [1.199, 9.36, 19.186], [4.834, 5.797, 18.189], [1.686, 8.192, 17.018], [9.26, 10.002, 15.853], [3.121, 4.085, 16.696], [9.434, 0.616, 20.414], [8.061, 2.675, 16.984], [7.784, 9.631, 16.894], [7.119, 5.779, 19.114], [2.709, 0.13, 14.044], [7.809, 6.351, 15.184], [3.942, 9.878, 18.443], [2.799, 9.643, 16.976], [8.896, 4.38, 16.642], [1.126, 9.834, 14.52], [3.125, 1.728, 15.265], [6.918, 7.726, 17.266], [0.817, 3.036, 15.378], [4.107, 7.649, 20.061], [5.472, 1.594, 11.135], [4.454, 2.437, 18.878], [3.647, 9.684, 15.35], [1.612, 3.189, 13.629], [0.36, 7.711, 18.212], [3.138, 3.972, 13.105], [2.103, 2.519, 16.638]]}, "structure_after_r2SCAN": {"cell_angstrom": [10.5, 10.5, 30.0], "elements": "O O O O O O O O Si O Si O O O Si O Si O O Si O Si O O Si Si Si O O O Si O O O Si O Si O O O Si O O O O O O O O Si Si Si Si O Si O O O O Si O O Si O Si O Si O O O Si Si Hf O O Hf Hf O O O O Hf O O O O O Hf O Hf O O O O Hf O O Hf O Hf O Hf O O O O O O Hf O O O O Hf Hf Hf O Hf O O Hf O O O Hf O Hf O O O Hf Hf O O Hf O Hf O O O Hf O Hf O O O O O O O Ta Ta O Ta O O Ga O O O O O O Ta O O Ga Ta O Ta", "tags": "00101010110110110010100000011110010101010110100010100010111100111010101121212222121221211112112121121212221122221211212211212212212211211112121111111111111111111111111111", "positions_angstrom": [[5.346, 7.885, 5.788], [6.791, 5.822, 6.189], [7.296, 2.005, 10.486], [0.037, 2.566, 7.004], [6.512, 6.306, 12.322], [3.437, 4.273, 8.423], [10.78, 4.854, 14.251], [1.665, 0.792, 6.036], [3.655, 8.688, 11.575], [8.491, 4.701, 12.632], [1.586, 2.216, 6.798], [7.336, 4.934, 10.255], [10.369, 8.509, 11.243], [2.336, 8.826, 7.534], [8.336, 1.061, 9.646], [1.686, 3.233, 10.215], [7.77, 0.373, 6.637], [4.191, 5.452, 6.164], [7.295, 3.493, 17.051], [1.474, 7.513, 8.011], [5.89, 3.781, 12.099], [8.383, 5.905, 6.458], [7.542, 0.557, 8.232], [5.347, 9.317, 7.984], [9.937, 8.491, 6.248], [5.214, 8.133, 9.099], [2.143, 9.734, 6.173], [0.14, 3.446, 12.148], [5.704, 3.689, 14.644], [3.885, 8.409, 9.982], [9.08, 9.387, 11.651], [5.153, 6.782, 8.184], [8.458, 3.424, 8.323], [1.629, 1.681, 13.688], [2.932, 2.97, 9.238], [5.609, 10.413, 10.691], [5.375, 6.476, 6.586], [7.818, 8.528, 12.217], [8.534, 5.994, 8.083], [2.36, 7.759, 11.94], [9.028, 3.075, 6.825], [5.025, 8.28, 12.347], [9.931, 4.559, 9.959], [8.937, 9.77, 6.338], [0.305, 6.109, 11.952], [9.098, 7.178, 5.711], [3.725, 9.862, 5.732], [1.899, 6.135, 7.231], [8.606, 10.128, 10.305], [8.52, 4.809, 9.194], [6.449, 7.816, 11.745], [2.922, 4.879, 6.992], [5.168, 9.394, 6.356], [10.449, 7.977, 7.702], [7.673, 7.149, 15.644], [0.84, 8.941, 5.469], [6.434, 7.846, 10.12], [9.807, 1.862, 9.936], [9.511, -0.04, 12.766], [0.105, 3.167, 10.507], [6.382, 10.398, 5.923], [2.355, 1.893, 8.184], [0.997, 7.367, 11.157], [4.204, 2.373, 10.0], [7.071, 4.9, 11.855], [8.192, 1.866, 6.128], [4.83, 3.368, 13.372], [2.261, 3.598, 6.2], [1.414, 7.125, 9.598], [8.988, 4.465, 5.974], [10.092, 4.89, 12.711], [10.158, 5.434, 15.777], [5.322, 2.136, 24.03], [9.596, 1.825, 15.34], [4.032, 3.89, 24.4], [4.053, 9.107, 20.267], [2.656, 3.888, 22.93], [1.534, 9.139, 22.634], [9.314, 5.632, 22.44], [9.308, 9.133, 22.439], [4.768, 1.753, 12.891], [5.318, 9.136, 24.031], [10.685, 7.176, 19.71], [6.787, 5.637, 22.632], [6.472, 7.386, 24.451], [8.132, 3.772, 20.875], [4.06, 9.137, 22.448], [6.867, 3.842, 19.235], [11.029, 6.429, 16.701], [3.974, 5.678, 20.294], [10.633, 3.84, 20.184], [9.278, 7.385, 24.392], [2.502, 0.448, 17.046], [6.275, 6.411, 15.536], [2.655, 7.389, 22.932], [8.233, 7.4, 20.764], [4.027, 0.387, 24.402], [1.554, 0.421, 18.957], [2.924, 3.951, 20.831], [5.324, 5.636, 24.028], [10.472, 1.781, 18.148], [7.907, 3.888, 22.925], [2.846, 0.47, 20.673], [11.719, 7.389, 24.455], [6.474, 3.887, 24.453], [4.03, 7.39, 24.403], [7.799, 8.704, 15.279], [7.753, 9.124, 18.898], [10.567, 9.136, 24.023], [4.064, 5.64, 22.447], [1.536, 2.139, 22.634], [6.783, 9.139, 22.635], [8.135, 2.174, 18.938], [10.568, 2.138, 24.024], [6.626, 0.433, 19.162], [10.601, 0.384, 14.297], [6.47, 0.388, 24.455], [4.087, 2.288, 20.339], [9.277, 0.389, 24.388], [11.717, 0.388, 24.452], [5.855, 4.645, 16.366], [7.936, 0.544, 17.087], [9.28, 3.89, 24.401], [8.113, 0.334, 20.729], [7.9, 0.388, 22.923], [9.31, 2.146, 22.44], [9.408, 9.16, 20.233], [1.539, 5.64, 22.639], [11.721, 3.886, 24.454], [2.711, 2.185, 18.796], [2.653, 0.388, 22.93], [10.568, 5.636, 24.026], [5.354, 4.084, 20.508], [10.255, 9.312, 18.314], [7.902, 7.388, 22.922], [3.335, 10.196, 12.092], [7.068, 7.1, 19.06], [2.991, 7.374, 20.918], [2.677, 6.013, 18.7], [4.062, 2.134, 22.448], [9.71, 5.54, 20.406], [6.784, 2.139, 22.634], [9.584, 2.175, 20.356], [5.372, 0.22, 20.632], [2.293, 9.026, 19.102], [5.868, 5.522, 18.33], [2.754, 8.049, 16.833], [10.158, 9.685, 15.813], [4.207, 3.825, 17.079], [10.633, 0.368, 20.439], [9.056, 2.415, 17.017], [8.747, 9.363, 16.923], [8.273, 5.448, 19.046], [3.276, 0.31, 13.943], [8.883, 6.188, 15.109], [4.962, 9.689, 18.292], [3.795, 9.553, 16.818], [9.757, 4.168, 16.667], [1.794, 9.768, 14.284], [3.743, 1.83, 15.199], [8.073, 7.389, 17.244], [1.675, 3.447, 15.938], [5.345, 7.446, 20.056], [5.526, 1.592, 11.07], [5.574, 2.157, 18.911], [4.352, 9.802, 15.068], [1.827, 3.439, 14.09], [1.586, 7.348, 18.104], [3.356, 4.033, 13.303], [2.98, 2.453, 16.811]]}, "run_times": ["melt and quench of 2 cells with the learned potential PET-MAD, 64 runs (170 atoms): 2,412 to 5,219 s each on 4 vCPUs (AMD EPYC, Intel Xeon).", "r²SCAN relaxation, 128 runs (170 atoms): 120 to 754 s each on 16 vCPUs (AMD EPYC, Intel Xeon).", "HSE06 single point, 4 runs (170 atoms): 473 to 785 s each on 16 vCPUs (AMD EPYC, Intel Xeon)."]}